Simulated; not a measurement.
{"formula": "Fr2LiMoI6", "space_group": "Fm-3m", "property": "orbital make-up of the electronic states", "method": {"name": "r²SCAN+U+rVV10 (U = 2.7 eV on Mo), with Löwdin's projections of the states", "program": "our DFT code", "known_error": "In our tests on eleven compounds of Cr to Ni, VASP's U, which acts on other orbitals than our DFT code's, gave the d states 1 to 9 points more of the valence edge, in one made the lowest empty state another band's, and moved the d states' centre up by up to 0.4 eV and the anion's p down by up to 0.6 in the five where those were compared, while another choice of orbitals often changes a share by 10 to 60% of itself."}, "notes": ["Our DFT code projects the states on free atoms' orbitals, made orthogonal by Löwdin's method, and our own script averages over energy, so counts and shares are approximate.", "A shell's centre is the mean energy of the middle 80% of its filled states, over all its element's atoms, and its marks are the means around their 10% and 90% points. Its count includes its share of the bonds, so a formally empty shell has one too.", "Energies are from the valence-band top, and states are counted down to −17 eV. A shell may have gaps between its marks, so its centre is a mean and needn't be a level. Weight in a distant band can pull a mark far out, and the centre too.", "The U lowers the filled states of the shell that it acts on and raises the empty ones, so these figures depend on its size.", "The shares of the highest filled and the lowest empty state are means over any states that are degenerate with them. Those within 0.3 eV can differ, since a flatter band nearby can outweigh that state.", "The rest of the states lies in shells that aren't named, such as most elements' outer s, or in no orbital, as between the atoms. Most metals' empty p shells aren't projected on, so their neighbours' counts and shares take in part of that weight.", "These states are calculated without spin–orbit coupling, which would split I 5p.", "The remaining notes are on the crystal's structure and ground state.", "Nearly all the compounds of Fr from which the hull is built are copies of like elements' compounds, so a missing competing phase is likelier than usual.", "r²SCAN+U+rVV10 can choose the wrong magnetic order, or give one to a crystal that really has none."], "caution": "The crystal's structure or ground state is in some doubt; see the notes after the results.", "values": {"filled_shells": {"Mo 4d": {"electrons_per_atom": 4.8, "centre_eV": -2.79, "lower_mark_eV": -4.4, "upper_mark_eV": -0.7}, "I 5p": {"electrons_per_atom": 5.5, "centre_eV": -1.47, "lower_mark_eV": -3.2, "upper_mark_eV": -0.4}}, "shares_within_0.3_eV_of_the_valence_band_top_percent": {"I 5p": 99, "Mo 4d": 1, "the rest": 1}, "shares_within_0.3_eV_of_the_conduction_band_bottom_percent": {"Mo 4d": 53, "I 5p": 29, "the rest": 18}, "shares_of_the_highest_filled_state_percent": {"I 5p": 100}, "shares_of_the_lowest_empty_state_percent": {"Mo 4d": 56, "I 5p": 21, "the rest": 23}}, "structure": {"cell": {"a": 11.637}, "sites": [["Fr", "8c", 0.25, 0.25, 0.25], ["Li", "4a", 0, 0, 0], ["Mo", "4b", 0.5, 0.5, 0.5], ["I", "24e", 0.256, 0, 0]], "relaxed_in": "r²SCAN+U+rVV10 (U = 2.7 eV on Mo)", "starting_structure": "a guess, made by putting other elements into another crystal's structure, with its cell estimated from like compounds, by learned potentials and a fit to DFT's volumes"}, "ground_state": {"method": "r²SCAN+U+rVV10", "program": "our DFT code", "energy_above_hull_meV_per_atom": 22, "magnetic_order": "antiferromagnetic"}, "notes_on_the_results": {"notes": ["The remaining notes are on the crystal's structure and ground state.", "The ground state's band edges weren't searched for again with spin–orbit coupling, so its gap with that may be too wide.", "The gap in r²SCAN+U+rVV10 may be too narrow, but a U on Mo or W can also open a gap in a crystal that is really a metal."]}, "run_times": {"this_property": ["Our DFT code, r²SCAN+U+rVV10 single point with density of states (20 atoms, 3×3×3 k-mesh, 245-point k-mesh for the density of states, spin-polarised): 2.1 min on 16 vCPUs (Intel Xeon)."]}}